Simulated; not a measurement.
{"material": "amorphous Zn₀.₉Hf₀.₁O₀.₆₇N₀.₂₉ on GaN", "family": "amorphous insulators on GaN and silicon carbide", "design": {"channel": "GaN", "host": "Zn", "guest": "Hf", "share": 0.1, "nitrogen": 0.3}, "what": "one cell of amorphous Zn₀.₉Hf₀.₁O₀.₆₇N₀.₂₉", "formula": "Hf7Zn63N20O47", "method": "Quenched from the melt with the learned potential PET-MAD, which also gave the vibrations, and relaxed with its cell in r²SCAN (our DFT code). The gap with vibrations is from one snapshot, so its difference from the gap at rest is noisy. A gap is at Γ. It passes over one filled level for every 20 anions, and up to as many empty ones that are spread over fewer than ten atoms. The optical permittivity is from r²SCAN in VASP.", "check_against_measurements": {"summary": "Barriers for holes were compared with 18 photoemission values from three groups, mostly of simple oxides on GaN. A change of insulator within one group's values was 0.63 eV off, against 1.03 eV for predicting no change, but among the metal oxides alone it was hardly better than predicting no change. Barriers for electrons failed the same check (1.6 eV off, no better than no change), and oxynitrides, the interface's own dipole and the other properties are unchecked.", "properties": {"barrier for holes": {"bar": "missed, with an error in a change of 0.63 eV, where 0.5 was allowed and predicting no change gives 1.03", "least_change_taken_as_resolved": "0.65 eV"}}, "failed": {"barrier for electrons": "an error in a change of 1.63 eV, against a bar of 0.50 and 1.60 for predicting no change"}}, "known_limit": "Against 12 measured cases on GaN and SiC, ten of this method's conduction edges were within about 0.8 eV, as often high as low. MgO's was about 3 eV too low, and that of an oxide of Al and Ti 1.5 eV too high. So a change in the barrier for electrons between insulators was no better than predicting none.", "caveats": ["By our own rule, a cell is partly crystallised if its cations' strongest Bragg peak is over half a perfect crystal's. Glassy ones have 0.15 to 0.4 of it, and some lie between.", "The hybrid's gaps of these glasses can miss those of real films by about 2 eV either way. Silica's is 9.9 eV against a measured 8.9 (Afanas'ev and Stesmans, 2000), and MgO's barriers on GaN are 2.3 eV for holes and 0.1 for electrons, against a measured 1.2 and 2.8 (Supardan and colleagues, 2019)."], "quench_ps": 15.9, "partly_crystallised": false, "density_g_cm3": 5.896, "optical_permittivity_zz": 5.22, "gap_ev": {"r2scan": 1.059, "hse06": 1.991, "dielectric_dependent_pbe0": 2.237, "dielectric_dependent_pbe0_with_vibrations": 2.174}, "cations": {"Hf": {"anions_around": 5.714, "median_bond_angstrom": 2.107}, "Zn": {"anions_around": 3.587, "median_bond_angstrom": 1.978}}, "largest_force_left_ev_angstrom": 0.061, "structure_from_learned_potential": {"lattice_angstrom": [[12.175, 0.0, 0.0], [0.0, 12.175, 0.0], [0.0, 0.0, 12.175]], "sites_fractional": [["O", 0.1681, 0.8728, 0.2264], ["Zn", 0.6957, 0.3642, 0.8727], ["O", 0.5452, 0.0767, 0.0069], ["O", 0.9602, 0.7333, 0.5862], ["Zn", 0.2079, 0.8707, 0.3838], ["Zn", 0.0217, 0.8127, 0.0109], ["Zn", 0.5717, 0.2494, 0.0515], ["Zn", 0.1296, 0.0132, 0.1516], ["Zn", 0.3441, 0.8809, 0.0356], ["O", 0.0189, 0.1551, 0.9746], ["N", 0.6848, 0.1714, 0.3764], ["O", 0.7811, 0.6784, 0.2328], ["O", 0.8772, 0.3229, 0.5601], ["Zn", 0.1446, 0.2534, 0.2831], ["O", 0.274, 0.4674, 0.4104], ["N", 0.861, 0.3463, 0.8795], ["N", 0.4515, 0.6009, 0.83], ["O", 0.7268, 0.8848, 0.0187], ["Hf", 0.4636, 0.704, 0.168], ["O", 0.9338, 0.8242, 0.3722], ["O", 0.1735, 0.7105, 0.3874], ["Hf", 0.1553, 0.0442, 0.615], ["Zn", 0.5318, 0.1921, 0.4128], ["N", 0.9541, 0.3522, 0.1463], ["Zn", 0.724, 0.6346, 0.0926], ["O", 0.5559, 0.8806, 0.4976], ["O", 0.0612, 0.1242, 0.2404], ["O", 0.6849, 0.3126, 0.1377], ["O", 0.0496, 0.3378, 0.3803], ["Zn", 0.8348, 0.9796, 0.0769], ["O", 0.6336, 0.9249, 0.7889], ["Zn", 0.9365, 0.6337, 0.2392], ["Zn", 0.9875, 0.5926, 0.0312], ["Zn", 0.2403, 0.5729, 0.0073], ["O", 0.3674, 0.4946, 0.0652], ["Zn", 0.9353, 0.9028, 0.5259], ["Zn", 0.9026, 0.194, 0.87], ["O", 0.4758, 0.3964, 0.2967], ["Zn", 0.0949, 0.4174, 0.1148], ["Zn", 0.1537, 0.1044, 0.9266], ["Zn", 0.9065, 0.13, 0.6094], ["Zn", 0.309, 0.0748, 0.4209], ["Zn", 0.8143, 0.619, 0.8775], ["Zn", 0.6317, 0.3842, 0.2678], ["Zn", 0.4417, 0.2812, 0.841], ["Zn", 0.3098, 0.3418, 0.024], ["O", 0.2471, 0.0339, 0.0452], ["O", 0.6595, 0.0893, 0.5962], ["Hf", 0.8313, 0.4107, 0.7051], ["Zn", 0.1386, 0.4861, 0.6744], ["N", 0.8844, 0.0504, 0.4674], ["N", 0.4656, 0.2853, 0.5275], ["O", 0.4201, 0.2373, 0.1034], ["O", 0.6988, 0.3138, 0.71], ["N", 0.8281, 0.742, 0.7836], ["Zn", 0.0466, 0.3144, 0.537], ["O", 0.729, 0.6953, 0.4506], ["Zn", 0.0075, 0.423, 0.8821], ["O", 0.547, 0.7334, 0.3035], ["Zn", 0.2018, 0.8697, 0.8571], ["O", 0.4541, 0.5911, 0.5004], ["Hf", 0.721, 0.0191, 0.4612], ["O", 0.7733, 0.8841, 0.5845], ["Zn", 0.4074, 0.1619, 0.6101], ["Zn", 0.7485, 0.8404, 0.8719], ["Zn", 0.7328, 0.1801, 0.2287], ["Zn", 0.3479, 0.0316, 0.7765], ["N", 0.3009, 0.3489, 0.8627], ["O", 0.8177, 0.5448, 0.6072], ["Zn", 0.8778, 0.4871, 0.4764], ["O", 0.8182, 0.1229, 0.1189], ["N", 0.877, 0.0824, 0.7612], ["Zn", 0.1199, 0.487, 0.3646], ["Zn", 0.5757, 0.8465, 0.6603], ["Zn", 0.5914, 0.2225, 0.6543], ["O", 0.2319, 0.3329, 0.1685], ["N", 0.0534, 0.8493, 0.8646], ["Zn", 0.3295, 0.4936, 0.8108], ["Zn", 0.9622, 0.1958, 0.1195], ["N", 0.76, 0.4228, 0.3588], ["Zn", 0.4977, 0.5186, 0.9702], ["N", 0.1049, 0.5043, 0.9727], ["Zn", 0.8405, 0.3958, 0.0437], ["O", 0.1536, 0.0064, 0.4374], ["Zn", 0.9857, 0.9794, 0.7999], ["Zn", 0.3146, 0.6274, 0.4214], ["Zn", 0.3916, 0.6321, 0.6436], ["Zn", 0.5908, 0.589, 0.7599], ["Zn", 0.9113, 0.3954, 0.2878], ["N", 0.1971, 0.1011, 0.7764], ["O", 0.7193, 0.5126, 0.7989], ["O", 0.05, 0.9259, 0.6454], ["N", 0.9743, 0.5565, 0.3727], ["Zn", 0.987, 0.7731, 0.7401], ["O", 0.5519, 0.3622, 0.9319], ["O", 0.0598, 0.164, 0.5728], ["O", 0.3631, 0.8463, 0.3987], ["N", 0.3512, 0.8924, 0.8736], ["O", 0.455, 0.0624, 0.3474], ["N", 0.0313, 0.7114, 0.134], ["Hf", 0.7904, 0.7124, 0.6147], ["Zn", 0.4645, 0.434, 0.4566], ["O", 0.2916, 0.7212, 0.0725], ["Zn", 0.5678, 0.707, 0.4728], ["Zn", 0.3776, 0.2684, 0.2521], ["Zn", 0.322, 0.4745, 0.2288], ["Zn", 0.5881, 0.9313, 0.0708], ["Zn", 0.7655, 0.2842, 0.4504], ["O", 0.4181, 0.7876, 0.6653], ["Zn", 0.0114, 0.0765, 0.3822], ["O", 0.3479, 0.6371, 0.2628], ["Zn", 0.0192, 0.6935, 0.4451], ["N", 0.8348, 0.5592, 0.0174], ["O", 0.9836, 0.9399, 0.1038], ["N", 0.4637, 0.8761, 0.1497], ["Zn", 0.7719, 0.8036, 0.335], ["O", 0.6256, 0.6933, 0.6468], ["O", 0.678, 0.9313, 0.321], ["O", 0.1624, 0.5385, 0.2114], ["N", 0.4761, 0.1511, 0.7624], ["O", 0.1912, 0.3412, 0.6174], ["Zn", 0.4093, 0.7548, 0.8281], ["Hf", 0.1908, 0.7028, 0.2091], ["Hf", 0.5055, 0.9033, 0.329], ["O", 0.2539, 0.5789, 0.6973], ["Zn", 0.5553, 0.0479, 0.8503], ["Zn", 0.7375, 0.5762, 0.3482], ["O", 0.5704, 0.6252, 0.0728], ["Zn", 0.2199, 0.2601, 0.758], ["Zn", 0.749, 0.0079, 0.7062], ["N", 0.3255, 0.0322, 0.5855], ["O", 0.0011, 0.4395, 0.7201], ["O", 0.2802, 0.2232, 0.3693], ["Zn", 0.292, 0.3269, 0.4948], ["Zn", 0.3922, 0.0909, 0.0576], ["Zn", 0.997, 0.8512, 0.2341], ["Zn", 0.3923, 0.8936, 0.5512]]}, "structure_after_r2scan": {"lattice_angstrom": [[12.146, 0.078, -0.112], [0.078, 12.261, 0.268], [-0.112, 0.268, 12.111]], "sites_fractional": [["O", 0.1611, 0.8662, 0.2317], ["Zn", 0.6873, 0.3657, 0.8689], ["O", 0.5663, 0.0828, 0.0072], ["O", 0.9613, 0.7393, 0.5826], ["Zn", 0.2001, 0.8639, 0.3896], ["Zn", 0.0261, 0.8091, 0.0112], ["Zn", 0.573, 0.243, 0.0482], ["Zn", 0.1354, 0.0098, 0.1531], ["Zn", 0.343, 0.8942, 0.0265], ["O", 0.0289, 0.171, 0.973], ["N", 0.6884, 0.1783, 0.376], ["O", 0.774, 0.688, 0.2307], ["O", 0.877, 0.3301, 0.5595], ["Zn", 0.1411, 0.2491, 0.2836], ["O", 0.2754, 0.4557, 0.4047], ["N", 0.8516, 0.3422, 0.8819], ["N", 0.4521, 0.6005, 0.8251], ["O", 0.7393, 0.8826, 0.017], ["Hf", 0.4568, 0.7247, 0.1746], ["O", 0.9328, 0.8242, 0.3671], ["O", 0.1812, 0.7044, 0.3907], ["Hf", 0.1542, 0.0417, 0.6148], ["Zn", 0.5352, 0.2022, 0.4075], ["N", 0.9481, 0.3495, 0.1482], ["Zn", 0.7125, 0.6361, 0.0946], ["O", 0.5576, 0.9237, 0.4959], ["O", 0.0645, 0.1187, 0.2397], ["O", 0.6846, 0.3144, 0.1329], ["O", 0.0453, 0.3349, 0.3763], ["Zn", 0.8415, 0.9854, 0.069], ["O", 0.6325, 0.9248, 0.7884], ["Zn", 0.9294, 0.6381, 0.2424], ["Zn", 0.9752, 0.592, 0.0405], ["Zn", 0.2298, 0.527, 0.9985], ["O", 0.3638, 0.4847, 0.0611], ["Zn", 0.9391, 0.8996, 0.5239], ["Zn", 0.9014, 0.1933, 0.8693], ["O", 0.474, 0.3861, 0.2934], ["Zn", 0.0894, 0.4127, 0.1209], ["Zn", 0.1618, 0.1033, 0.9357], ["Zn", 0.9086, 0.1184, 0.61], ["Zn", 0.3055, 0.0633, 0.4152], ["Zn", 0.8102, 0.6161, 0.881], ["Zn", 0.6308, 0.3851, 0.2609], ["Zn", 0.438, 0.2786, 0.8426], ["Zn", 0.312, 0.3212, 0.0261], ["O", 0.2578, 0.0342, 0.0547], ["O", 0.6708, 0.1005, 0.6011], ["Hf", 0.8299, 0.4107, 0.706], ["Zn", 0.1379, 0.4767, 0.6765], ["N", 0.8848, 0.0451, 0.469], ["N", 0.4698, 0.2841, 0.5265], ["O", 0.4224, 0.2237, 0.1053], ["O", 0.6932, 0.3231, 0.7059], ["N", 0.8296, 0.7393, 0.7829], ["Zn", 0.0447, 0.3118, 0.5354], ["O", 0.7273, 0.7003, 0.4477], ["Zn", 0.9975, 0.4108, 0.8895], ["O", 0.5306, 0.7571, 0.3201], ["Zn", 0.2075, 0.8617, 0.8533], ["O", 0.4534, 0.5815, 0.5015], ["Hf", 0.7185, 0.0234, 0.4663], ["O", 0.7663, 0.8846, 0.5888], ["Zn", 0.4076, 0.1622, 0.6082], ["Zn", 0.7523, 0.8378, 0.8702], ["Zn", 0.7379, 0.1787, 0.228], ["Zn", 0.347, 0.0333, 0.7758], ["N", 0.2941, 0.3458, 0.8636], ["O", 0.8224, 0.5484, 0.606], ["Zn", 0.8829, 0.4855, 0.4781], ["O", 0.822, 0.123, 0.1189], ["N", 0.8825, 0.0801, 0.7666], ["Zn", 0.1178, 0.4803, 0.3577], ["Zn", 0.5893, 0.8542, 0.6489], ["Zn", 0.5908, 0.227, 0.6526], ["O", 0.2304, 0.326, 0.1667], ["N", 0.0595, 0.844, 0.8655], ["Zn", 0.3338, 0.4899, 0.8087], ["Zn", 0.9663, 0.1963, 0.1175], ["N", 0.7559, 0.4283, 0.3563], ["Zn", 0.493, 0.524, 0.9747], ["N", 0.0846, 0.5026, 0.9742], ["Zn", 0.8238, 0.3897, 0.0472], ["O", 0.1456, 0.9964, 0.4444], ["Zn", 0.0011, 0.9834, 0.8057], ["Zn", 0.3119, 0.6106, 0.4217], ["Zn", 0.3888, 0.6326, 0.6406], ["Zn", 0.591, 0.5913, 0.7548], ["Zn", 0.9017, 0.3915, 0.2865], ["N", 0.1898, 0.0952, 0.7801], ["O", 0.7205, 0.5145, 0.7962], ["O", 0.0506, 0.9239, 0.6513], ["N", 0.978, 0.5586, 0.3762], ["Zn", 0.9868, 0.778, 0.7413], ["O", 0.546, 0.3651, 0.931], ["O", 0.057, 0.1609, 0.5682], ["O", 0.3559, 0.8991, 0.3922], ["N", 0.3566, 0.8902, 0.8652], ["O", 0.4576, 0.0904, 0.3142], ["N", 0.0292, 0.7086, 0.1368], ["Hf", 0.7936, 0.7126, 0.6138], ["Zn", 0.4617, 0.4296, 0.4516], ["O", 0.3026, 0.7468, 0.0905], ["Zn", 0.567, 0.6933, 0.4728], ["Zn", 0.3783, 0.2503, 0.2552], ["Zn", 0.3273, 0.4674, 0.2267], ["Zn", 0.6058, 0.9352, 0.0707], ["Zn", 0.765, 0.2881, 0.4528], ["O", 0.4245, 0.7842, 0.6525], ["Zn", 0.0082, 0.0722, 0.3796], ["O", 0.355, 0.6322, 0.265], ["Zn", 0.0208, 0.6921, 0.4454], ["N", 0.8214, 0.5544, 0.026], ["O", 0.9909, 0.9421, 0.0933], ["N", 0.4702, 0.9035, 0.1467], ["Zn", 0.7705, 0.8117, 0.3312], ["O", 0.6254, 0.6964, 0.6373], ["O", 0.6812, 0.9438, 0.3183], ["O", 0.1687, 0.5356, 0.2068], ["N", 0.4735, 0.1528, 0.7633], ["O", 0.1887, 0.3365, 0.6155], ["Zn", 0.4134, 0.7552, 0.8201], ["Hf", 0.1931, 0.7006, 0.2082], ["Hf", 0.5093, 0.9269, 0.3278], ["O", 0.2535, 0.5702, 0.6874], ["Zn", 0.5585, 0.0491, 0.8531], ["Zn", 0.7377, 0.5817, 0.35], ["O", 0.555, 0.6366, 0.0825], ["Zn", 0.2131, 0.254, 0.7613], ["Zn", 0.7514, 0.0105, 0.7156], ["N", 0.3239, 0.0374, 0.5877], ["O", 0.0017, 0.4296, 0.7247], ["O", 0.2745, 0.2146, 0.3743], ["Zn", 0.29, 0.3168, 0.4951], ["Zn", 0.4203, 0.0669, 0.1092], ["Zn", 0.9941, 0.8509, 0.2277], ["Zn", 0.3961, 0.9044, 0.5543]]}, "run_times": ["r²SCAN and HSE06 on the channel's crystal in our DFT code (4 atoms): 11 s on 16 vCPUs (Intel Xeon).", "melt, quench and vibrations of the glass with PET-MAD, 6 runs (137 atoms): 4,224 to 4,928 s each on 4 vCPUs (AMD EPYC).", "r²SCAN relaxation of the glass in our DFT code, 6 runs (137 atoms): 368 to 1,154 s each on 16 vCPUs (AMD EPYC, Intel Xeon).", "levels of the glass in our DFT code, once with HSE06 and twice with dielectric-dependent PBE0, 6 runs (137 atoms): 830 to 1,463 s each on 16 vCPUs (AMD EPYC, Intel Xeon).", "melt and quench of the insulator on the channel with PET-MAD, 10 runs (325 atoms): 1,208 to 3,700 s each on 16 vCPUs (AMD EPYC).", "r²SCAN relaxation of the stack in our DFT code, 10 runs (415 atoms): 531 to 834 s each on 16 vCPUs (AMD EPYC)."]}